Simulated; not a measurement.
{"subject": "Segregation of O as an interstitial to the coincidence interface of tetragonal WSi2(110) with Si-terminated 3C-SiC(111)", "series": ["Guests as interstitials at the coincidence interface of tetragonal WSi2(110) with Si-terminated 3C-SiC(111), in which the guest changes", "O as an interstitial at the interfaces of WSi2 (C11b), in which the other material or the faces that meet changes"], "method": "Plane-wave PAW r²SCAN, at a cutoff of 540 eV, with no spin–orbit coupling, zero-point energy or entropy. The periodic cell has 144 sites and one guest for every 0.71 nm² of the interface, 9.0 Å from its images. Its size is fixed, and its second interface, whose atoms are held, is 13.6 Å away across the WSi2. The learned potential PET-MAD proposed forms at the interface from 66 starts. r²SCAN relaxed 6 of those forms, mostly the likeliest to be lowest. The perfect crystal, in a cell of 81 sites, was searched likewise. Throughout, the perfect crystal included, the guest is an added atom. It may prefer another sort of site, which isn't compared here. A guest beside a vacancy wasn't tried, and a large one may lie lower there. Nor was it tried on the sites of the SiC or inside that, where it may lie lower. Relaxations ran to 0.015 eV/Å, looser than the program's default, on 6 k-points with a Gaussian smearing of 0.25 eV. Each energy is a single point on 35 k-points, at a smearing of 0.15 eV, with a search for lower electronic states, extrapolated to no smearing. In those the program solves a few k-points and interpolates to the rest, which isn't its default, and the search's trials take a coarser mesh. The other cells' meshes are about as dense. The other methods are such single points on r²SCAN's lowest structures, scaled to their own volume of WSi2: PBEsol (510 eV, lengths × 0.9988) and RPBE (510 eV, lengths × 1.011). Neighbours are an element's atoms up to 1.25 times as far as its nearest. A segregation energy is a form's energy less that of the guest's lowest form in the perfect crystal, so a negative one means that the interface binds it. The perfect crystal's lowest form was also relaxed in r²SCAN in a cell of 432 sites. That changes its lowest energy by -0.09 eV in r²SCAN, -0.08 eV in PBEsol and -0.08 eV in RPBE, and the segregation energies count from there. Whether the guest would dissolve or precipitate isn't tested.", "known_errors": "In our tests on 6 cases at interfaces, twice the area moved the lowest segregation energy by 0.04 eV on average (8% of the mean size, and at most 0.11 eV), and the change in the work of separation by 0.07 eV on average (8% of the mean size, and at most 0.18 eV). Harder searches on other potentials found a form over 0.05 eV lower, in the bulk or at the interface, in none of 20 random cases, and on the faces in 4 of 20. None of those tests had a compound wire or SiO2. An added guest in a conducting compound has many forms. In MoSi2 and WSi2 a defect's energy can converge slowly with the cell's size. So a weak binding's sign may differ at a lower coverage. ", "lab_check": "Too few measurements could be compared to pass or fail our segregation energies at interfaces. Against the only one, a loosely measured enthalpy at Al's interface with Al₂O₃, r²SCAN bound the guest too weakly, by 57% of the measured size.", "clean_interface": {"method": "r²SCAN", "surface_cells_of_wire_and_partner": [4, 9], "angle_between_their_shortest_lattice_vectors_deg": 0.2, "wire_strain_percent": 0, "partner_principal_strains_percent": [-1.7, -2.5], "wire_thickness_A": 13.6, "partner_thickness_A": 10.5, "wire_atoms_in_a_full_layer": 12, "wire_atoms_added_at_the_interface": 0, "wires_outer_layers": [{"atoms": 12, "spacing_from_the_partners_first_layer_A": 2.44}], "pairs_across_the_interface": {"Si-C": {"shortest_A": 3.12}, "Si-Si": {"shortest_A": 2.34, "within_2.66_A": {"pairs_per_nm2": 2.8, "mean_A": 2.35}}, "W-C": {"shortest_A": 3.35}, "W-Si": {"shortest_A": 2.52, "within_3.28_A": {"pairs_per_nm2": 9.9, "mean_A": 2.79}}}, "work_of_separation_J_m2": 3.45, "work_of_parting_one_layer_within_the_wire_J_m2": 3.96, "found_by": "learned potentials' searches over translations and the number of the wire's formula units, with the lowest forms relaxed in r²SCAN. The orientation and termination were chosen, and the interface was kept sharp."}, "in_the_perfect_crystal": [{"form": "interstitial", "r²SCAN": {"nearest_site_of_the_clean_cell_A": 1.66, "guest_to_neighbours_A": {"Si": [1.8, 1.8], "W": [2.04, 2.04]}, "guest_Voronoi_volume_A3": 8.8, "largest_move_of_the_host_A": 0.23, "guest_Bader_charge_e": -1.68, "guest_Hirshfeld_moment_muB": 0.0}, "PBEsol": {"guest_Hirshfeld_moment_muB": 0.0}, "RPBE": {"guest_Hirshfeld_moment_muB": 0.0}}, {"form": "interstitial", "r²SCAN": {"nearest_site_of_the_clean_cell_A": 1.21, "guest_to_neighbours_A": {"Si": [1.59, 1.73], "W": [1.98]}, "guest_Voronoi_volume_A3": 9.4, "largest_move_of_the_host_A": 0.43, "guest_Bader_charge_e": -1.73, "guest_Hirshfeld_moment_muB": 0.0, "above_the_lowest_eV": 0.15}}], "at_the_interface": [{"form": "interstitial, on the plane", "such_places_per_nm2": 2.82, "r²SCAN": {"nearest_site_of_the_clean_cell_A": 1.08, "guest_to_neighbours_A": {"Si": [1.66, 1.66], "W": [2.2]}, "guest_Voronoi_volume_A3": 11.0, "largest_move_of_the_host_A": 0.6, "guest_Bader_charge_e": -1.69, "guest_Hirshfeld_moment_muB": 0.0, "segregation_energy_eV": -4.72}, "PBEsol": {"guest_Hirshfeld_moment_muB": 0.0}, "RPBE": {"guest_Hirshfeld_moment_muB": 0.0}}, {"form": "interstitial, on the plane", "such_places_per_nm2": 2.82, "r²SCAN": {"nearest_site_of_the_clean_cell_A": 1.43, "guest_to_neighbours_A": {"Si": [1.67, 1.72], "W": [2.1]}, "guest_Voronoi_volume_A3": 10.5, "largest_move_of_the_host_A": 0.32, "guest_Bader_charge_e": -1.68, "guest_Hirshfeld_moment_muB": 0.0, "segregation_energy_eV": -4.29}}, {"form": "interstitial, 0.2 Å from the plane", "such_places_per_nm2": 2.82, "r²SCAN": {"nearest_site_of_the_clean_cell_A": 1.39, "guest_to_neighbours_A": {"Si": [1.69, 1.89, 1.99], "W": [2.1]}, "guest_Voronoi_volume_A3": 10.6, "largest_move_of_the_host_A": 0.33, "guest_Bader_charge_e": -1.7, "guest_Hirshfeld_moment_muB": 0.0, "segregation_energy_eV": -4.26}}, {"form": "interstitial, on the plane", "such_places_per_nm2": 2.82, "r²SCAN": {"nearest_site_of_the_clean_cell_A": 1.4, "guest_to_neighbours_A": {"Si": [1.67, 1.74], "W": [2.1]}, "guest_Voronoi_volume_A3": 10.7, "largest_move_of_the_host_A": 0.33, "guest_Bader_charge_e": -1.67, "guest_Hirshfeld_moment_muB": 0.0, "segregation_energy_eV": -4.18}}, {"form": "interstitial, on the plane", "such_places_per_nm2": 1.41, "r²SCAN": {"nearest_site_of_the_clean_cell_A": 1.17, "guest_to_neighbours_A": {"Si": [1.64, 1.65], "W": [2.22]}, "guest_Voronoi_volume_A3": 11.0, "largest_move_of_the_host_A": 0.47, "guest_Bader_charge_e": -1.69, "guest_Hirshfeld_moment_muB": 0.0, "segregation_energy_eV": -4.06}}, {"form": "interstitial, 0.2 Å from the plane", "such_places_per_nm2": 2.82, "r²SCAN": {"nearest_site_of_the_clean_cell_A": 1.05, "guest_to_neighbours_A": {"Si": [1.65, 1.66], "W": [2.15]}, "guest_Voronoi_volume_A3": 10.7, "largest_move_of_the_host_A": 0.62, "guest_Bader_charge_e": -1.69, "guest_Hirshfeld_moment_muB": 0.0, "segregation_energy_eV": -3.86}}], "lowest_form": {"segregation_energy_eV": {"r²SCAN": -4.72, "PBEsol": -4.14, "RPBE": -4.08}, "agreement": "The methods agree on the sign. In r²SCAN, PBEsol and RPBE the interface binds the guest. They span 0.64 eV, or 14% of the largest."}, "cohesion": {"method": "The cell is parted between its two materials by 13 Å of vacuum, with a dipole correction, and relaxed. The change in the work of separation is the guest's energy on the faces less that in its lowest form at the interface (Rice and Wang's measure), so a positive one strengthens it and a negative one embrittles it. This is ideal brittle parting, with no plasticity, and it matters only as far as the guest gathers there. r²SCAN relaxed 7 of the potential's forms on the faces. The two materials stay joined at the cell's second interface.", "lab_check": "This sort missed its lab check, of the sign of a guest's effect on adhesion. With the guest in the lowest form that counted on either face, r²SCAN (in some cases r²SCAN+rVV10) had the right sign in 12 of 13 cases where it lowers a measured adhesion, and in 6 of 11 where it raises one (3 of 11 before we found values on oxides' faces unsound, and stopped counting them). With the guest kept on the wire's face those were 9 of 13 and 9 of 11. Most of the measurements are loose, and a bare face can be far more reactive than a real one.", "doubts": ["Some of these results are doubtful; see the notes after them."], "with_the_guest_on_the_face_of_the_wire": {"form": "added, 1.1 Å beyond the outermost plane of the face of WSi2", "r²SCAN": {"guest_to_neighbours_A": {"Si": [1.84, 1.84], "W": [2.08]}, "largest_move_of_the_host_A": 0.21, "guest_Bader_charge_e": -1.56, "guest_Hirshfeld_moment_muB": 0.0, "change_in_work_function_eV": 0.16, "segregation_energy_eV": -4.85}, "PBEsol": {"guest_Hirshfeld_moment_muB": 0.0}, "RPBE": {"guest_Hirshfeld_moment_muB": 0.0}, "change_in_work_of_separation_eV_per_guest": {"r²SCAN": -0.13, "PBEsol": -0.45, "RPBE": -0.59}, "at_this_coverage": {"r²SCAN": {"J_m2": -0.03, "percent_of_the_clean_work": -0.9}}, "agreement": "The methods agree on the sign. In r²SCAN, PBEsol and RPBE it lowers the work of this parting, which isn't the easiest. They span 0.46 eV, or 78% of the largest."}, "with_the_guest_on_the_face_of_the_other_material": {"form": "added, 1.2 Å beyond the outermost plane of the face of SiC", "r²SCAN": {"guest_to_neighbours_A": {"Si": [1.76, 1.76], "C": [2.41, 2.79, 2.81]}, "largest_move_of_the_host_A": 0.27, "guest_Bader_charge_e": -1.61, "guest_Hirshfeld_moment_muB": 0.05, "change_in_work_function_eV": -0.06, "segregation_energy_eV": -5.48}, "PBEsol": {"guest_Hirshfeld_moment_muB": 0.05}, "RPBE": {"guest_Hirshfeld_moment_muB": 0.05}, "change_in_work_of_separation_eV_per_guest": {"r²SCAN": -0.77, "PBEsol": -1.23, "RPBE": -1.26}, "at_this_coverage": {"r²SCAN": {"J_m2": -0.17, "percent_of_the_clean_work": -5.0}}, "agreement": "The methods agree on the sign. In r²SCAN, PBEsol and RPBE it lowers the work of separation of the interface. They span 0.49 eV, or 39% of the largest."}, "notes_on_the_results": {"doubts": ["In r²SCAN, PBEsol and RPBE, on the faces, the cell without the guest is magnetic, and the guest can change its moments."]}}, "structure": {"about": "The lowest form at the interface, relaxed in r²SCAN, in Å, from the guest outwards. The interface is normal to z.", "cell": [[9.029, 0.0, 0.0], [4.459, 7.851, 0.0], [-0.456, -0.265, 24.148]], "atoms": "O 0.00 0.00 0.00; Si 0.06 -0.96 -1.35; Si 0.01 -0.41 1.61; W 0.04 1.90 -1.11; C -0.01 1.31 2.15; Si 2.35 0.63 -1.28; Si -2.34 0.64 -1.28; C -1.49 -1.36 2.03; Si 1.42 2.14 1.30; C 1.49 -1.35 2.07; Si -1.44 2.17 1.34; W -2.23 -1.98 -1.26; Si 2.95 -0.58 1.23; Si -2.97 -0.55 1.24; W 2.31 -2.00 -1.21; Si 0.04 -3.36 -1.19; Si -1.51 -3.05 1.25; Si 1.58 -3.03 1.27; W 1.13 -0.02 -3.48; C 2.97 1.22 1.82; C -2.99 1.24 1.84; Si -1.11 1.30 -3.43; Si -1.15 -1.32 -3.50; Si 2.28 3.23 -1.17; Si -2.27 3.24 -1.16; Si -0.01 1.27 3.97; Si -1.50 -1.39 3.90; Si 1.11 2.60 -3.40; Si 1.52 -1.38 3.92; Si 1.17 -2.64 -3.45; C 1.49 3.88 1.97; C -1.53 3.89 2.00; Si -4.48 -0.64 -1.21; C 1.52 0.37 4.51; C -1.52 0.36 4.51; W -3.38 -0.01 -3.52; Si 2.99 1.22 3.76; Si -3.00 1.23 3.79; Si 3.41 -1.33 -3.45; C 0.01 -2.28 4.50; Si 3.38 1.30 -3.52; C -4.51 -1.37 1.91; Si 4.50 2.10 1.14; W 4.51 1.96 -1.39; W -1.13 3.91 -3.45; Si -3.35 -2.63 -3.40; C -0.03 3.01 4.55; Si -4.49 -3.12 1.35; Si 1.48 3.85 3.84; Si -4.45 -3.33 -0.98; Si -1.53 3.86 3.87; Si 0.02 -0.64 -5.74; C -3.02 -2.26 4.48; C 3.03 -2.26 4.52; W 0.00 1.97 -5.73; Si -4.51 -1.38 3.82; C 2.99 2.96 4.42; Si -2.26 0.67 -5.74; Si 2.25 0.66 -5.75; C 4.50 3.88 1.83; W 3.36 3.92 -3.50; C 4.50 0.36 4.41; W 2.28 -1.95 -5.73; W -2.24 -1.95 -5.75; Si 1.51 0.34 6.37; Si -1.52 0.34 6.38; Si 0.02 -3.26 -5.73; Si 0.01 -2.29 6.37; Si -2.26 3.29 -5.72; Si 2.24 3.29 -5.73; C 0.01 -0.53 6.99; Si 4.49 3.86 3.77; Si -0.04 2.97 6.42; Si 5.65 2.62 -3.49; Si -4.50 -0.64 -5.74; Si -3.02 -2.29 6.36; Si 3.02 -2.29 6.41; C 1.48 2.09 6.99; C -1.54 2.06 7.06; W 4.51 1.97 -5.75; Si 2.99 2.94 6.32; C -3.03 -0.54 6.95; C 3.01 -0.55 6.99; Si 4.50 0.34 6.32; C -1.50 -3.17 6.94; C 1.50 -3.16 7.06; Si -4.49 -3.27 -5.71; C 5.99 2.97 4.46; W 1.13 0.04 -7.99; Si -1.12 -1.27 -8.00; Si -1.13 1.35 -8.00; Si 1.15 -2.58 -8.00; Si 1.11 2.65 -8.00; C 4.49 2.07 6.97; W -3.39 0.04 -7.99; Si 3.39 -1.28 -8.00; Si 3.38 1.35 -8.01; Si 0.02 -0.55 8.87; C -4.50 -3.15 7.07; W -1.15 3.96 -7.96; Si -3.35 -2.57 -8.00; Si 1.49 2.07 8.86; Si 5.99 2.95 6.38; Si -3.03 -0.57 8.81; Si -1.54 2.05 8.99; Si 3.02 -0.56 8.86; Si -1.50 -3.19 8.81; W 3.36 3.96 -7.99; C -1.50 -1.43 9.36; Si 1.51 -3.19 8.99; C 0.02 1.17 9.61; C 1.51 -1.40 9.61; C 2.97 1.17 9.42; C -3.08 1.12 9.55; Si 5.61 2.65 -8.00; Si 4.48 2.04 8.86; Si 0.01 -0.58 -10.33; C 1.52 3.80 9.56; C -1.55 3.79 9.57; W -0.02 2.03 -10.22; Si -4.50 -3.18 8.98; Si -2.27 0.69 -10.28; Si 2.24 0.71 -10.33; W -2.24 -1.90 -10.21; W 2.27 -1.90 -10.22; C -4.49 -1.39 9.56; Si -0.01 -3.20 -10.28; Si -2.29 3.33 -10.21; Si 2.25 3.33 -10.30; C 4.40 3.78 9.55; Si -4.51 -0.57 -10.30; W 4.49 2.02 -10.24; Si -1.56 -1.47 11.23; Si -4.49 -3.21 -10.21; W 0.67 -0.17 11.66; Si 2.93 1.14 11.31; Si -1.63 1.13 11.68; Si 0.61 2.44 11.58; Si 0.66 -2.81 11.68; Si 2.91 -1.52 11.58; W -3.84 -0.19 11.62; W -1.61 3.76 11.80; W 2.89 3.76 11.62; Si -3.80 -2.78 11.72; Si 5.17 2.45 11.68"}, "run_times": ["relaxations with the learned potential PET-MAD, which propose the guest's sites, 3 runs (81 to 144 atoms): 184 to 274 s each on 16 vCPUs (AMD EPYC, Intel Xeon).", "r²SCAN relaxation, 20 runs (81 to 145 atoms): 77 to 500 s each on 8 vCPUs (AMD EPYC, Intel Xeon).", "r²SCAN single point, with a search for lower electronic states, in the DFT code, 5 runs (81 to 82 atoms): 323 to 414 s each on 8 vCPUs (AMD EPYC, Intel Xeon).", "PBEsol stresses of the perfect crystal, for its lattice, in the DFT code (3 atoms): 22 s on 16 vCPUs (AMD EPYC).", "PBEsol single point, with a search for lower electronic states, in the DFT code, 4 runs (81 to 82 atoms): 160 to 275 s each on 8 vCPUs (AMD EPYC, Intel Xeon).", "RPBE stresses of the perfect crystal, for its lattice, in the DFT code (3 atoms): 25 s on 16 vCPUs (AMD EPYC).", "RPBE single point, with a search for lower electronic states, in the DFT code, 4 runs (81 to 82 atoms): 122 to 295 s each on 8 vCPUs (AMD EPYC, Intel Xeon).", "r²SCAN single point, with a search for lower electronic states, in the DFT code, 6 runs (144 to 145 atoms): 30 to 85 s each on one H200.", "r²SCAN single point, with a search for lower electronic states, in the DFT code, 5 runs (145 atoms): 286 to 611 s each on 16 vCPUs (AMD EPYC).", "PBEsol single point, with a search for lower electronic states, in the DFT code (145 atoms): 271 s on 16 vCPUs (AMD EPYC).", "PBEsol single point, with a search for lower electronic states, in the DFT code, 5 runs (144 to 145 atoms): 17 to 53 s each on one H200.", "RPBE single point, with a search for lower electronic states, in the DFT code (145 atoms): 170 s on 16 vCPUs (AMD EPYC).", "RPBE single point, with a search for lower electronic states, in the DFT code, 5 runs (144 to 145 atoms): 18 to 62 s each on one H200.", "r²SCAN relaxation, 2 runs (144 atoms): 329 to 416 s each on 16 vCPUs (AMD EPYC).", "r²SCAN relaxation, 8 runs (144 to 145 atoms): 19 to 35 s each on one H200.", "r²SCAN relaxation (433 atoms): 20 s on one H100.", "r²SCAN single point, with a search for lower electronic states, in the DFT code, 2 runs (432 to 433 atoms): 66 to 78 s each on one H100.", "PBEsol single point, with a search for lower electronic states, in the DFT code, 2 runs (432 to 433 atoms): 27 to 41 s each on one H100.", "RPBE single point, with a search for lower electronic states, in the DFT code, 2 runs (432 to 433 atoms): 32 to 44 s each on one H100."]}